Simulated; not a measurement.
{"formula": "ScCu2", "space_group": "I4/mmm", "property": "optical response and colour of a metal", "method": {"name": "r²SCAN", "program": "dft", "known_error": "In our tests on 21 metals, its reflectance near 633 nm missed the measured one by 4 percentage points in the median, but by 19 to 28 in copper, TiN and AuAl₂, and in an earlier test by 38 in VN."}, "notes": ["The spectrum is that of independent particles, without local fields or spin–orbit coupling. The free electrons' damping isn't calculated, but taken as 0.1 eV. The transitions between bands are smeared by 0.1 eV, and their lifetimes, which would smooth peaks and dips, are left out.", "A reflectance is a flat surface's at normal incidence, and the colour is that of its mirror reflection in daylight. They and ε are means over polarisations. The film is free-standing and has that mean ε, and the sunlight is AM1.5G. The sphere is far smaller than the wavelength, and a value for a range is a mean over photon energy. The dip is the lowest clear local minimum from 390 to 750 nm, and its place is only rough.", "r²SCAN puts the filled d bands of Cu too high, so any transitions from them begin too low, in a true metal by some tenths of an eV.", "The lowest plasmon is taken as the first energy at which ε₁ rises through zero with an ε₂ under 2, or under 5 if that zero is sharp. The strongest peak of energy loss can lie far higher. Over 8 eV ε₁ often grazes zero, so the plasmon can be many eV wide, and another zero could have counted. Its energy hasn't been tested against measurement."], "caution": "The crystal's structure or ground state is in some doubt; see the notes after the results.", "structure": {"cell": {"a": 3.269, "c": 8.327}, "sites": [["Sc", "2a", 0, 0, 0], ["Cu", "4e", 0, 0, 0.3253]], "relaxed_in": "r²SCAN", "starting_structure": "a guess, made by putting other elements into another crystal's structure, and relaxing or resizing it with learned potentials"}, "values": {"unscreened_plasma_energy_of_free_electrons_eV": 4.69, "least_unscreened_plasma_energy_over_polarisations_eV": 4.11, "polarisation_of_plasmon_and_onset": "across c", "lowest_plasmon_eV": 12.83, "interband_onset_eV": null, "reflectance_percent": {"450 nm": 52, "550 nm": 43, "633 nm": 44, "650 nm": 44}, "permittivity_at_633_nm": {"ε1": 5.4, "ε2": 15}, "dip_in_reflectance": {"wavelength_nm": 720, "reflectance_percent": 43}, "interband_ε2": {"0.5 eV": 13, "0.75 eV": 11, "1 eV": 16, "1.25 eV": 19, "1.5 eV": 14, "2 eV": 15, "3 eV": 11, "5 eV": 10}, "colour_CIELAB": {"L*": 72, "a*": 2, "b*": -7, "C*": 7}, "sunlight_absorbed_by_an_opaque_piece_percent": 49, "daylight_through_a_10_nm_film_percent": 29, "width_of_hyperbolic_range_eV": 0.0, "absorption_of_a_small_sphere_in_water_um2_per_um3": {"400 to 700 nm": 15, "700 to 1350 nm": 7.7}, "mean_interband_ε2_from_800_to_2500_nm": 15}, "ground_state": {"method": "r²SCAN", "program": "dft", "energy_above_hull_meV_per_atom": 0, "magnetic_order": "none"}, "notes_on_the_results": {"notes": ["The free electrons' plasma energy is 4.69 eV (4.9 across c and 4.1 along c). The plasmon is given for light polarised across c, where the crystal conducts best. That polarisation's ε₁ first rises through zero at 0.98 eV, but with an ε₂ of 19 that is too damped to count as a plasmon. The lowest zero that is sharp, or has little loss, is the plasmon at 12.83 eV.", "Up to 8 eV, the mean ε₂ of the transitions between bands has local peaks of 23 at 1.2 eV, 20 at 2.6 eV and 16 at 4.4 eV. For light polarised across c, the ε₂ of the transitions between bands is already over 1 at 0.3 eV, the lowest energy that is looked at, so no onset is given. A clear window, in which it stays under 1 just above the plasmon, is looked for only where the plasmon lies under 5 eV.", "At 633 nm, depending on the polarisation, it reflects 41% across c and 51% along c, a contrast of 10 points.", "The absorption of a small sphere of it in water has no strong, clear peak between 0.5 and 5 eV, but rises to 51 μm² per μm³ by 5 eV. The sphere's plasmon needs ε₁ near −3.5 and a small ε₂.", "From 2.56 eV to 3.09 eV, ε₁ is negative for one polarisation and positive for another, and that is the widest of several such stretches. But to count as hyperbolic it has to be larger in size than ε₂ in both, and no such range is 0.05 eV wide. Within that stretch it comes nearest at 2.61 eV, where ε is 3.2 + 18i across c and −3.6 + 22i along c.", "The remaining notes are on the crystal's structure and ground state.", "The crystal's relaxation began in space group Cmcm with 6 atoms in the primitive cell, and ended within 0.03 Å of the higher symmetry of space group I4/mmm.", "Learned potentials relaxed some other structures of this formula and put them higher, and DFT didn't calculate them, so one may still be lower."]}, "run_times": {"this_property": ["r²SCAN single point with independent-particle optics (3 atoms, 1,600 k-points, 800-point k-mesh for the optics, 45 bands, k·p interpolation between the k-points): 20 s on 4 vCPUs (AMD EPYC)."]}}